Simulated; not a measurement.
{"formula": "HgBeTe2", "space_group": "Pmc2_1", "property": "relaxed structure and formation energy", "method": {"name": "r²SCAN+rVV10", "program": "dft", "known_error": "On compounds with a large volume per atom in our tests, it missed measured formation enthalpies by 0.06 eV per atom and volumes by 1.7% on average. Its competing phases and elements may have used one too. Put on one zero, their energies agreed within 0.13 meV per atom in nine of ten, but about one magnetic run in fifty ended in another state."}, "notes": ["A learned potential took the relaxation's first steps, and DFT finished it. No distortion of lower symmetry was looked for, except any that an order of spins or orbitals brings, so the crystal may be unstable against one.", "The values with spin–orbit coupling rest on a further run, with no atom moved. All the others leave it out.", "The hull is built from a list of measured and predicted phases of these elements, in the same method. Most of those were relaxed by a learned potential and then loosely by DFT, which in a few left the potential's cell as it was.", "A label such as Te1 counts that element's sites, in the structure's order.", "The formation energy is relative to solid Hg, hcp Be and trigonal Te.", "Our list of phases has no other structure of this formula, so none was compared.", "Without spin–orbit coupling, a narrow gap in r²SCAN+rVV10 of a compound of Sb, Te, Hg or Tl can be too wide as well as too narrow.", "With spin–orbit coupling a gap in r²SCAN+rVV10 is usually too narrow, so it needn't be nearer the real one than the gap without."], "structure": {"cell": {"a": 4.214, "b": 7.481, "c": 7.079}, "sites": [["Hg", "2a", 0, 0.1721, 0], ["Be", "2b", 0.5, 0.343, 0.4889], ["Te", "2a", 0, 0.19, 0.3944], ["Te", "2b", 0.5, 0.3668, 0.8352]], "relaxed_in": "r²SCAN+rVV10", "before_relaxation": {"source": "a calculated one from the Alexandria database", "space_group": "Pmc2_1", "cell": {"a": 4.271, "b": 7.587, "c": 7.159}, "sites": [["Hg", "2a", 0, 0.1702, 0], ["Be", "2b", 0.5, 0.3453, 0.4902], ["Te", "2a", 0, 0.1941, 0.397], ["Te", "2b", 0.5, 0.3674, 0.8356]]}}, "values": {"formation_energy_eV_per_atom": -0.275, "energy_above_hull_meV_per_atom": 36, "cohesive_energy_eV_per_atom": 2.68, "band_gap_eV": 0.92, "gap_is_direct": false, "least_direct_gap_eV": 1.1, "density_g_per_cm3": 6.92, "volume_Å3_per_atom": 27.89, "magnetic_order": "none", "formation_energy_with_spin_orbit_eV_per_atom": -0.279, "band_gap_with_spin_orbit_eV": 0.73, "least_direct_gap_with_spin_orbit_eV": 0.9, "dimensions_of_bonding": 3, "is_polar": true, "nearest_neighbours_Å": {"Be–Te": 2.43, "Hg–Te": 2.8}, "neighbours": {"Hg": "4 Te (1 at 2.80 and 3 at 2.81 Å) [HgTe₄ tetrahedron, angles 97 to 113°]", "Be": "4 Te (1 at 2.43, 1 at 2.46 and 2 at 2.49 Å) [BeTe₄ tetrahedron, angles 107 to 116°]", "Te1": "2 Be at 2.49 Å (116° apart) and 2 Hg at 2.80 and 2.81 Å", "Te2": "2 Be at 2.43 and 2.46 Å (121° apart) and 2 Hg at 2.81 Å"}, "lowest_mixture_of_other_formulas": [{"formula": "BeTe", "space_group": "F-43m", "share_of_atoms": 0.5, "formation_energy_eV_per_atom": -0.461, "structure_is_from": "the Materials Project"}, {"formula": "HgTe", "space_group": "F-43m", "share_of_atoms": 0.5, "formation_energy_eV_per_atom": -0.161, "structure_is_from": "the Materials Project"}], "energy_above_that_mixture_meV_per_atom": 36}, "notes_on_the_results": {"notes": ["Through its 4 Te, Hg shares corners with 4 Hg (Hg–Te–Hg 97 to 103°) and 8 Be. Through its 4 Te, Be shares corners with 8 Hg and 4 Be (Be–Te–Be 116 to 121°).", "No moments survive from a start with parallel spins.", "The band gap is indirect, from Γ to a point near k = (0.5, 0.5, 0.42). The least direct gap lies at Γ. Here k is in the reciprocal axes of the conventional cell."]}, "run_times": {"relaxation_and_ground_state": ["The learned potential PET-MAD, first guess at the structure, which DFT may not use (8 atoms): 13 s on 4 vCPUs (AMD EPYC).", "r²SCAN+rVV10 single point, 3 runs (8 atoms): from 8 s (54 k-points) to 21 s (168 k-points) on 4 vCPUs (AMD EPYC), summing to 49 s.", "r²SCAN+rVV10 relaxation (8 atoms, 54 k-points, 5 steps): 20 s on 4 vCPUs (AMD EPYC).", "r²SCAN+rVV10 single point with band energies (8 atoms, 108 k-points, bands at 136 k-points): 11 s on 16 vCPUs (AMD EPYC).", "r²SCAN+rVV10 single point with band energies (8 atoms, 108 k-points, bands at 11 k-points): 20 s on 4 vCPUs (AMD EPYC).", "r²SCAN+rVV10+SOC single point with band energies, 2 runs (8 atoms, 54 k-points): 12 s (bands at 13 k-points) and 16 s (with a search for the band edges over many further k-points) on 16 vCPUs (AMD EPYC).", "Together these used 17 vCPU-minutes."]}}